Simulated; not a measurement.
{"step": "BH3* → BH2* + H*", "face": "Ru(0001)", "about": "Part of a network of reactions for the thermal atomic layer deposition of Ru on itself. The slab was cut from the crystal at rev-vdW-DF2's lattice (a = 2.711, c = 4.276 Å), and is 6.4 Å thick, with its lowest 50% of atoms held. In rev-vdW-DF2's tests of this slab with Cl, CO and an adatom, a finer k-mesh than the energies' moved an energy of adsorption by up to 0.01 eV (0.5%), a wider cell (where the site was the same) by 0.01 eV (0.6%), and more held layers by 0.07 eV (3.3%), where the percentages are of those energies' mean size.", "method": "Plane-wave PAW DFT in our DFT code. rev-vdW-DF2 made the structures and vibrations, from starts that learned potentials proposed, and r²SCAN+rVV10, optB88-vdW and RPBE are single points on those structures. optB88-vdW is close kin to rev-vdW-DF2, so their agreement shows little, and RPBE has no dispersion, so it binds large fragments too weakly. A star marks what is adsorbed. Each fragment is alone in its cell on a clean face, where a film that grows is crowded and rough. Energies are electronic, with no zero-point energy unless they say so. The slab is Ru64, with its lowest 32 atoms held, in a cell of 1.02 nm² by 22.5 Å, with a dipole correction. Its k-mesh is 2×2 shifted for structures and 3×3 shifted for energies, which are extrapolated from a Gaussian smearing of 0.2 eV. Each energy had a search for lower electronic states. rev-vdW-DF2's also tested for a magnet, and the other methods have spin only where it found one. Wavenumbers are with the slab held still, so by the reduced mass the stretch of a bond to one of its atoms is too low, by up to about half where that atom is much the lighter. Reactants and products are each at their lowest found, and apart, from runs that aren't among those timed here. Free molecules and solids were relaxed in rev-vdW-DF2 too, in cells and meshes of their own, and each method has one cutoff for them and the slab. Atoms count as bonded within 1.22 times the sum of their covalent radii plus 0.1 Å, and hollows of different stacking aren't told apart.", "search": "The learned potential PET-MAD began 18 scans and 40 guesses with the bonds half made, and refined the lowest, which it also tried at 24 other places. Another learned potential climbed from 32 copies of the lowest tops. DFT tried 2 of the lowest paths, and a lower one may exist. Moves between sites and conformers are taken to be faster than the step. One calculator jumped between all these structures, which is the likely cause of any warning on its trajectory's energy.", "known_errors": ["Against 15 barriers of small molecules on Ru, Rh, Ir and NiAl, derived from measurements (three are those of functionals that match molecular beams, one of them RPBE), the mean absolute error was 0.41 eV (46% of the mean size) in rev-vdW-DF2, 0.50 (55%) in r²SCAN+rVV10, 0.35 (39%) in optB88-vdW and 0.16 (18%) in RPBE. On average rev-vdW-DF2 put the 7 from the gas 0.56 eV (77%) too low, the 5 splittings on the surface 0.29 eV (31%) too low and the 3 recombinations 0.28 eV (22%) too high. In rev-vdW-DF2, 29 differences between them of over 0.2 eV (0.87 on average) were 58% off, and 86% had the right sign. So rev-vdW-DF2 missed our pass mark (0.2 eV and 25%, with differences under 50% off and 85% right in sign). RPBE met it. Trends between faces are barely tested. No measured case had a halogen, a precursor or a large ligand, or was on Mo or a silicide.", "A random 162 steps were searched again on PET-MAD alone, about three times as hard and from another seed. In rev-vdW-DF2 its top was over 0.1 eV lower (about 14% of a typical barrier) in 24, and that much higher in 11. Only 10 of the lower ones were converged saddles that lead to the products, and those were at most 0.5 eV lower.", "As a test of the program alone, VASP made r²SCAN+rVV10 single points on the same structures for 1099 steps of smaller fragments without spin. Its barriers differed from our DFT code's by a mean 0.004 eV (0.6% of their mean size), and by at most 0.03."], "outcome": "The top is a saddle that was converged on DFT's forces, with a negative curvature along its mode. DFT relaxations from its two sides gave the structures before and after it. Those could stop at 0.05 eV/Å, so either may be a shelf and no true minimum.", "top_above_the_reactants_eV": {"rev-vdW-DF2": 0.31, "r²SCAN+rVV10": 0.28, "optB88-vdW": 0.32, "RPBE": 0.33, "range": "0.05 eV, 16% of their mean size (0.04 eV without RPBE)"}, "top_above_the_free_molecule_eV": {"rev-vdW-DF2": -2.7, "r²SCAN+rVV10": -3.06, "optB88-vdW": -2.44, "RPBE": -2.04, "range": "1.02 eV, 40% of their mean size (0.62 eV without RPBE)", "signs": "agree"}, "reaction_energy_eV": {"rev-vdW-DF2": 0.08, "r²SCAN+rVV10": 0.05, "optB88-vdW": 0.11, "RPBE": 0.12, "range": "0.07 eV, of values near zero (0.06 eV without RPBE)", "signs": "agree"}, "rates": {"about": "By transition-state theory, at kT/h over the highest in free energy of the top and the two sides, with no tunnelling, diffusion or count of equivalent paths. Where two fragments meet, a constant is per site, and is to be multiplied by both coverages. The adsorbate's atoms vibrate harmonically on a rigid slab, with imaginary modes and those under 50 cm⁻¹ raised to that, which understates the entropy of what is loosely bound.", "°C": [200, 300, 400], "forward": {"rev-vdW-DF2_zero_point_change_to_the_top_eV": -0.1, "rev-vdW-DF2_prefactor_over_the_top_at_300_°C_per_s": "1.9e+13", "log10_rate_constant_per_s": {"rev-vdW-DF2": [11.0, 11.5, 11.8], "r²SCAN+rVV10": [11.2, 11.7, 12.0], "optB88-vdW": [10.8, 11.3, 11.7], "RPBE": [10.7, 11.2, 11.6], "range": [0.5, 0.5, 0.4], "range_without_RPBE": [0.4, 0.4, 0.3]}}, "backward": {"rev-vdW-DF2_zero_point_change_to_the_top_eV": -0.03, "rev-vdW-DF2_prefactor_over_the_top_at_300_°C_per_s": "1.6e+13", "log10_rate_constant_per_s": {"rev-vdW-DF2": [11.0, 11.4, 11.7], "r²SCAN+rVV10": [11.0, 11.4, 11.7], "optB88-vdW": [11.1, 11.6, 11.9], "RPBE": [11.2, 11.6, 11.9], "range": [0.2, 0.2, 0.2], "range_without_RPBE": [0.1, 0.2, 0.2]}}, "from_the_gas": {"about": "Of an ideal gas that is trapped at every collision, and then either leaves or takes this step, on 15 sites a nm².", "collisions_per_site_and_s_at_10_Pa": [22000.0, 20000.0, 18000.0], "log10_chance_per_collision": {"rev-vdW-DF2": [0.0, 0.0, 0.0], "r²SCAN+rVV10": [0.0, 0.0, 0.0], "optB88-vdW": [0.0, 0.0, 0.0], "RPBE": [0.0, 0.0, 0.0], "range": [0.0, 0.0, 0.0], "range_without_RPBE": [0.0, 0.0, 0.0]}}}, "in_rev-vdW-DF2": {"apart": {"BH3*": "B to 3 Ru; H to 1 Ru (×3)", "BH2*": "B to 3 Ru; H to 1 Ru (×2)", "H*": "H to 3 Ru"}, "along_the_path": {"before": {"eV_against_the_top_on_the_structures_mesh": -0.31, "parting_B1–H4_Å": 1.31, "bonded": "B to 3 Ru; H to 1 Ru (×3)"}, "top": {"eV_against_the_top_on_the_structures_mesh": 0.0, "parting_B1–H4_Å": 2.18, "bonded": "B to 3 Ru; H to 1 Ru (×3)"}, "after": {"eV_against_the_top_on_the_structures_mesh": -0.21, "parting_B1–H4_Å": 3.16, "bonded": "B to 3 Ru; H to 1 Ru (×2); H to 3 Ru"}}, "at_the_top": {"bonds_to_the_slab_Å": {"B1–Ru(s)": [2.08, 2.08, 2.1], "H2–Ru(s)": [1.87], "H3–Ru(s)": [1.87], "H4–Ru(s)": [1.64]}, "own_bonds_Å": {"B1–H2": 1.31, "B1–H3": 1.31}, "bader_charge_e": -0.25, "bader_charges_e": {"B1": 0.72, "H2": -0.41, "H3": -0.42, "H4": -0.14}, "work_function_eV": {"clean": 5.3, "with_it": 5.14}, "d_band_centre_of_the_bonded_atoms_when_clean_eV": -1.46, "largest_move_of_a_slab_atom_Å": 0.12, "wavenumbers_cm-1": "324i 242 391 422 506 559 673 755 1129 1836 1843 1892", "structure_Å": "B1 0.00 0.00 1.35; H2 0.11 1.20 1.87; H3 -0.98 -0.69 1.87; H4 1.85 -1.11 1.64; Ru(s) 1.45 -0.84 0.07; Ru(s) 0.02 1.64 0.06; Ru(s) -1.41 -0.84 0.05"}}, "notes": ["No barrier was sought between the gas and its adsorbed state."], "run_times": ["a search for a fragment's poses with the learned potential PET-MAD (68 atoms): 91 s on 16 vCPUs (AMD EPYC).", "a search for a step's saddles with the learned potential PET-MAD (68 atoms): 437 s on 16 vCPUs (Intel Xeon).", "rev-vdW-DF2 search for a saddle and its ends in our DFT code, with the learned potential PET-MAD choosing the steps (68 atoms): 354 s on 16 vCPUs (AMD EPYC).", "rev-vdW-DF2 relaxation of a slab in our DFT code (64 atoms): 29 s on 16 vCPUs (AMD EPYC).", "rev-vdW-DF2 single point on a slab in our DFT code, with a search for lower electronic states, 3 runs (64 to 68 atoms): 16 to 314 s each on 16 vCPUs (AMD EPYC).", "r²SCAN+rVV10 single point on a slab in our DFT code, with a search for lower electronic states, 2 runs (64 to 68 atoms): 108 to 130 s each on 16 vCPUs (AMD EPYC).", "optB88-vdW single point on a slab in our DFT code, with a search for lower electronic states, 2 runs (64 to 68 atoms): 32 to 77 s each on 16 vCPUs (AMD EPYC, Intel Xeon).", "RPBE single point on a slab in our DFT code, with a search for lower electronic states, 2 runs (64 to 68 atoms): 24 to 33 s each on 16 vCPUs (AMD EPYC).", "searches for saddles and their ends with a learned potential, and not DFT (68 atoms): 13 s on one shared H100.", "rev-vdW-DF2 force constants of an adsorbate by finite differences in our DFT code (68 atoms): 275 s on 16 vCPUs (AMD EPYC)."]}